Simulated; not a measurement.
{"formula": "Mn3Rh2Se8", "space_group": "C2/m", "property": "orbital make-up of the electronic states", "method": {"name": "r²SCAN, with Löwdin's projections of the states", "program": "our DFT code", "known_error": "In our tests on 61 crystals, our DFT code and VASP agreed within 0.05 eV on a centre and 1 point on a share nine times in ten, but another choice of orbitals often changes a share by 10 to 60% of itself, and typically moves a centre by 0.1 eV, or by 0.3 for an early metal's d and 0.7 for a metal's p."}, "notes": ["Our DFT code projects the states on free atoms' orbitals, made orthogonal by Löwdin's method, and our own script averages over energy, so counts and shares are approximate.", "A shell's centre is the mean energy of the middle 80% of its filled states, over all its element's atoms, and its marks are the means around their 10% and 90% points. Its count includes its share of the bonds, so a formally empty shell has one too.", "Energies are from the valence-band top, and states are counted down to −12 eV, or −17 for Se 4p. A shell may have gaps between its marks, so its centre is a mean and needn't be a level. Weight in a distant band can pull a mark far out, and the centre too.", "The shares of the highest filled and the lowest empty state are means over any states that are degenerate with them. Those within 0.3 eV can differ, since a flatter band nearby can outweigh that state.", "The rest of the states lies in shells that aren't named, such as most elements' outer s, or in no orbital, as between the atoms. Most metals' empty p shells aren't projected on, so their neighbours' counts and shares take in part of that weight.", "These states are calculated without spin–orbit coupling, which would split Se 4p.", "The remaining notes are on the crystal's structure and ground state.", "r²SCAN can choose the wrong magnetic order, or give one to a crystal that really has none."], "caution": "The crystal's structure or ground state is in some doubt; see the notes after the results.", "structure": {"cell": {"a": 12.614, "b": 7.272, "c": 6.535, "beta": 109.35}, "sites": [["Mn", "2a", 0, 0, 0], ["Mn", "4h", 0, 0.2515, 0.5], ["Rh", "4i", 0.2512, 0, 0.5118], ["Se", "4i", 0.118, 0, 0.728], ["Se", "4i", 0.3775, 0, 0.2857], ["Se", "8j", 0.1284, 0.2403, 0.2819]], "relaxed_in": "r²SCAN", "starting_structure": "a calculated one from the Alexandria database"}, "values": {"filled_shells": {"Mn 3d": {"electrons_per_atom": 5.3, "centre_eV": -3.46, "lower_mark_eV": -4.8, "upper_mark_eV": -1.8}, "Rh 4d": {"electrons_per_atom": 8.0, "centre_eV": -2.52, "lower_mark_eV": -4.8, "upper_mark_eV": -0.7}, "Se 4p": {"electrons_per_atom": 4.5, "centre_eV": -3.21, "lower_mark_eV": -5.3, "upper_mark_eV": -0.8}}, "shares_within_0.3_eV_of_the_valence_band_top_percent": {"Se 4p": 74, "Rh 4d": 19, "Mn 3d": 4, "the rest": 2}, "shares_within_0.3_eV_of_the_conduction_band_bottom_percent": {"Se 4p": 54, "Mn 3d": 29, "Rh 4d": 10, "the rest": 6}, "shares_of_the_highest_filled_state_percent": {"Se 4p": 57, "Rh 4d": 40, "Mn 3d": 1, "the rest": 2}, "shares_of_the_lowest_empty_state_percent": {"Se 4p": 49, "Mn 3d": 38, "Rh 4d": 6, "the rest": 7}}, "ground_state": {"method": "r²SCAN", "program": "our DFT code", "energy_above_hull_meV_per_atom": 73, "magnetic_order": "antiferromagnetic"}, "notes_on_the_results": {"notes": ["The remaining notes are on the crystal's structure and ground state.", "Without a U, the gap in r²SCAN of a compound with moments on an open d shell can be several times too narrow."]}, "run_times": {"this_property": ["Our DFT code, r²SCAN single point with density of states (26 atoms, 60 k-points, 360-point k-mesh for the density of states, spin-polarised): 2.7 min on 16 vCPUs (AMD EPYC)."]}}